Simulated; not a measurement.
{"subject": "a clean grain boundary", "material": "Rh (fcc)", "boundary": "Σ3 (110) twist boundary", "method": "Plane-wave PAW DFT in our DFT code, at 0 K, without vibrations or spin–orbit coupling. The cell is a periodic bicrystal of 56 atoms, with two equivalent boundaries about 13 Å apart. r²SCAN relaxed its atoms (to 0.01 eV/Å, from a shaken start in place of the program's test for saddles) and its third vector, with the other two held at r²SCAN's bulk lattice. The boundary's energy is the bicrystal's excess over the perfect crystal, on the same k-points in the plane. The work of separation is the energy to part one boundary into two faces in the same repeat, so it has no plastic work and no larger reconstruction. The faces are as the cut leaves them, and may keep part of the boundary. r²SCAN relaxed the faces on a coarser mesh, and their energy is on the bicrystal's. The values in PBEsol and RPBE are single points on r²SCAN's structures, scaled evenly to each method's own bulk volume. The bicrystal's mesh has 120 k-points, a Gaussian smearing of 0.15 eV is extrapolated to none, and the smooth cutoff's middle is 450 eV in r²SCAN, 450 eV in PBEsol and 450 eV in RPBE. The search for lower electronic states was on for these energies.", "search": "Potentials only proposed the structures. 3,857 trials, many with annealing, varied the grains' slide and the boundary's number of atoms, in repeats of up to 2 coincidence cells. Most ran on the learned potential NEP89, and the learned potential PET-MAD ranked the best. The first two searches, which were independent, ended on the same energy. No other form came close on the potential, and r²SCAN relaxed this one. The cut is the weakest that the potential found among 34 flat and wavy ones, with the two weakest compared in r²SCAN.", "lab_check": "This sort missed its lab check, of clean boundaries in metals. The median of three of our higher-energy boundaries stood for a polycrystal. The energies were measured hot, and ours are at 0 K. Works of separation are unchecked.", "our_tests": "These are of samples from all our crystals. Of 62 boundaries searched again, about three times as long and from other seeds, 4 fell by 3 to 5% in energy and no other by over 1%. In 30, grains 1.7 times as thick changed the energy by 1.3% on average (at most 6.5%), and the excess volume by 0.03 Å (10% of its mean). Relaxing 13 again, with no symmetry and the program's own tolerances and test for saddles, left 12 within 0.5%, while one grain of the other transformed. On six, VASP's r²SCAN was within 3% of our DFT code's in the work of separation, and in the energy within 4%, or 0.003 J/m² for a twin of 0.02.", "geometry": {"disorientation_deg": 60.0, "lower_grain's_directions": {"x": "[1-12]", "y": "[1-1-1]"}, "r²SCAN_lattice_constants_A": [3.801, 3.801, 3.801], "in_series": ["twist on (110), at 70.5° (the twist angle)"]}, "boundary_energy_J_m2": {"r²SCAN": 1.226, "PBEsol": 1.37, "RPBE": 1.11}, "work_of_separation_J_m2": {"r²SCAN": 4.3, "PBEsol": 4.73, "RPBE": 3.45}, "agreement": "The methods agree on the sign of the boundary's energy, and span 21% of r²SCAN's value. The methods agree on the sign of the work of separation, and span 30% of r²SCAN's value.", "r²SCAN_form": {"about": "A bond joins atoms within 3.24 Å. An atom is disturbed if its nearest shells, of twelve or more atoms, lie, as a root mean square, over a tenth of the shortest bond from their places in either grain. A hole's radius is the distance from its middle to the nearest nucleus. Counts are for one boundary.", "excess_volume_A3_per_A2": 0.32, "repeat_in_coincidence_cells": 1, "repeat's_area_A2": 30.6, "the_boundary's_plane_is": "no mirror or glide plane", "disturbed_atoms_per_nm2": 39.2, "net_bonds_missing_per_nm2": 26.1, "bonds_cut_in_separation_per_nm2": 45.7, "shortest_distances_A": {"bicrystal": {"Rh–Rh": 2.52}, "bulk": {"Rh–Rh": 2.69}}, "roomiest_hole's_radius_A": {"bicrystal": 2.05, "bulk": 1.9}}, "r²SCAN_sites": {"about": "The 4 most disturbed of the boundary's unlike sites, and then the bulk's.", "columns": ["element", "height_over_the_boundary_A", "in_each_repeat", "bonds", "shortest_bond_A", "mean_bond_A", "voronoi_volume_A3", "bader_charge_e"], "rows": [["Rh", 0.43, 4, 10, 2.53, 2.68, 15.1, 0.0], ["Rh", 1.61, 2, 11, 2.65, 2.72, 15.1, -0.01], ["Rh", 1.81, 4, 11, 2.53, 2.65, 13.8, -0.01], ["Rh", 3.04, 2, 11, 2.65, 2.69, 14.7, 0.02], ["Rh", "bulk", null, 12, 2.69, 2.69, 13.7, 0.0]]}, "r²SCAN_structure": {"about": "The relaxed bicrystal, in Cartesian Å. One boundary lies at z = 12.87, and the other at about 0.", "cell": [[4.655, 0.0, 0.0], [0.0, 6.583, 0.0], [0.0, 2.205, 25.732]], "atoms": ["Rh 3.46 3.34 0.43", "Rh 0.42 5.44 0.43", "Rh 4.27 1.09 1.61", "Rh 1.16 3.31 1.80", "Rh 2.72 5.47 1.81", "Rh 1.94 1.10 3.04", "Rh 3.48 3.27 3.08", "Rh 0.40 5.51 3.09", "Rh 4.27 1.10 4.38", "Rh 1.16 3.29 4.43", "Rh 2.72 5.49 4.45", "Rh 1.94 1.10 5.74", "Rh 3.49 3.29 5.77", "Rh 0.39 5.49 5.79", "Rh 4.27 1.10 7.07", "Rh 1.16 3.29 7.10", "Rh 2.71 5.49 7.12", "Rh 1.93 1.10 8.41", "Rh 3.50 3.29 8.43", "Rh 0.39 5.48 8.49", "Rh 4.26 1.08 9.77", "Rh 1.17 3.31 9.78", "Rh 2.71 5.49 9.83", "Rh 1.93 1.12 11.06", "Rh 3.50 3.27 11.06", "Rh 0.39 5.49 11.26", "Rh 4.23 1.15 12.43", "Rh 1.19 3.24 12.43", "Rh 3.52 4.44 13.30", "Rh 1.91 6.54 13.30", "Rh 2.72 2.20 14.47", "Rh 1.17 4.41 14.67", "Rh 4.26 6.57 14.68", "Rh 0.39 2.20 15.91", "Rh 3.50 4.37 15.95", "Rh 1.93 6.61 15.96", "Rh 2.72 2.20 17.24", "Rh 1.17 4.39 17.30", "Rh 4.26 6.59 17.32", "Rh 0.39 2.20 18.61", "Rh 3.49 4.39 18.64", "Rh 1.94 6.59 18.66", "Rh 2.71 2.20 19.94", "Rh 1.16 4.40 19.96", "Rh 4.27 6.59 19.99", "Rh 0.40 2.20 21.28", "Rh 3.48 4.40 21.30", "Rh 1.94 6.59 21.36", "Rh 2.72 2.18 22.64", "Rh 1.16 4.41 22.65", "Rh 4.27 6.59 22.69", "Rh 0.40 2.22 23.92", "Rh 3.49 4.38 23.93", "Rh 1.94 6.59 24.13", "Rh 2.75 2.25 25.30", "Rh 1.14 4.35 25.30"]}, "notes_on_the_results": {"doubts": ["In r²SCAN the cleaved cell is spin-polarised."]}, "run_times": ["search for the boundary's low forms, on the learned potential NEP89 (in LAMMPS) and the learned potential PET-MAD, 2 runs: 816 to 819 s each on 16 vCPUs (AMD EPYC, Intel Xeon).", "r²SCAN relaxation of the bulk, in our DFT code (1 atoms): 15 s on 16 vCPUs (AMD EPYC).", "r²SCAN relaxation of one form of the boundary, with single points of it and of the perfect crystal, in our DFT code (56 atoms): 125 s on 16 vCPUs (AMD EPYC).", "r²SCAN single points of the bicrystal and the perfect crystal, in our DFT code (56 atoms): 393 s on 16 vCPUs (AMD EPYC).", "search for the weakest cut, on the learned potential PET-MAD (56 atoms): 61 s on 16 vCPUs (AMD EPYC).", "r²SCAN relaxation and single point of the cleaved cell, in our DFT code, 2 runs (56 atoms): 1,625 to 2,087 s each on 16 vCPUs (AMD EPYC).", "PBEsol relaxation of the bulk, in our DFT code (1 atoms): 12 s on 16 vCPUs (AMD EPYC).", "PBEsol single points of the bicrystal and the perfect crystal, in our DFT code (56 atoms): 209 s on 16 vCPUs (AMD EPYC).", "PBEsol single point of the cleaved cell, in our DFT code (56 atoms): 218 s on 16 vCPUs (AMD EPYC).", "RPBE relaxation of the bulk, in our DFT code (1 atoms): 13 s on 16 vCPUs (AMD EPYC).", "RPBE single points of the bicrystal and the perfect crystal, in our DFT code (56 atoms): 209 s on 16 vCPUs (AMD EPYC).", "RPBE single point of the cleaved cell, in our DFT code (56 atoms): 533 s on 16 vCPUs (AMD EPYC)."]}